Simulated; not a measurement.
{"material": "amorphous Zr₆₂La₃₈ oxide", "nominal_atomic_percent": {"La": 13.52, "O": 64.41, "Zr": 22.06}, "how_its_cells_were_made": "The learned potential PET-MAD-S 1.6 cooled 6 melts of about 103 atoms (starting temperature 3800 to 4500 K) at 91 to 280 K/ps, with its pressure corrected to DFT's, to 45% of their starting temperature, and then to 300 K in a few ps. VASP, in r²SCAN+rVV10 without spin, then relaxed each glass's atoms and volume at 0 K. Springs kept the hot anions from pairing. So fast a quench leaves more disorder than a real glass has, and the composition may really crystallise or unmix.", "cell": "Number 5 of 6. One cell's values scatter about the glass's.", "atoms_in_the_cell": {"La": 14, "O": 67, "Zr": 23}, "structure": {"method": "A learned potential's quench, last relaxed in r²SCAN+rVV10 by our DFT code.", "cubic_cell_side_angstrom": 11.307, "positions_angstrom": {"La": [[5.75, 10.5, 9.92], [0.72, 3.67, 7.69], [0.22, 8.18, 2.08], [3.63, 7.51, 4.22], [5.96, 5.31, 5.71], [6.93, 2.95, 9.91], [9.06, 8.23, 4.85], [3.25, 2.96, 4.49], [6.89, 2.37, 2.66], [9.36, 0.3, 0.69], [0.58, 5.86, 4.9], [10.19, 4.0, 11.13], [1.87, 10.37, 10.27], [6.65, 9.68, 2.52]], "O": [[8.27, 4.94, 9.31], [5.48, 3.45, 1.1], [3.72, 0.45, 10.13], [3.0, 3.81, 8.11], [10.47, 2.73, 9.14], [4.62, 10.12, 7.54], [0.02, 8.39, 8.87], [5.04, 7.3, 2.18], [4.74, 1.04, 2.6], [8.09, 5.63, 0.99], [4.69, 9.93, 1.13], [3.76, 5.92, 0.42], [6.76, 8.88, 4.64], [1.59, 1.16, 8.51], [4.79, 6.11, 8.31], [10.54, 10.33, 7.39], [6.04, 8.4, 8.56], [10.51, 6.89, 0.2], [8.74, 7.49, 9.35], [6.44, 3.69, 7.37], [10.81, 1.63, 3.55], [1.28, 10.58, 5.8], [11.0, 5.47, 8.85], [5.72, 4.96, 10.3], [8.34, 9.64, 10.79], [8.26, 9.32, 7.11], [1.97, 0.77, 3.69], [11.22, 1.73, 0.37], [0.33, 3.94, 1.84], [2.78, 3.09, 2.0], [7.9, 6.24, 4.72], [3.92, 8.84, 10.11], [3.98, 10.14, 4.59], [9.45, 10.7, 4.77], [10.01, 4.49, 6.35], [2.29, 9.47, 7.86], [1.5, 4.96, 10.78], [0.88, 3.52, 5.25], [3.79, 3.05, 10.37], [1.79, 6.34, 2.76], [10.54, 1.5, 6.61], [4.8, 7.75, 6.24], [6.47, 4.97, 2.95], [5.57, 2.91, 4.81], [6.5, 7.32, 11.15], [2.48, 6.71, 9.01], [8.48, 2.55, 0.36], [2.66, 8.94, 2.4], [10.27, 6.46, 3.4], [11.3, 10.61, 2.16], [1.94, 7.46, 5.99], [3.8, 1.46, 6.49], [0.07, 8.84, 4.41], [1.69, 8.14, 0.09], [5.58, 1.44, 8.5], [8.91, 3.6, 3.55], [2.45, 0.58, 1.08], [10.45, 7.25, 6.56], [3.64, 5.19, 4.75], [8.65, 8.37, 2.07], [6.05, 1.06, 0.01], [6.69, 11.25, 6.29], [7.45, 6.48, 7.23], [8.71, 0.32, 8.64], [10.82, 10.72, 10.06], [7.8, 0.26, 2.37], [8.16, 1.98, 5.73]], "Zr": [[3.57, 1.88, 8.67], [8.52, 7.58, 0.21], [6.27, 9.22, 6.56], [0.63, 8.81, 6.78], [0.06, 10.96, 4.16], [2.06, 4.89, 1.42], [6.68, 6.47, 9.15], [3.19, 10.83, 6.28], [9.3, 5.84, 7.71], [4.27, 1.76, 0.62], [9.4, 9.41, 8.95], [8.75, 0.09, 6.5], [8.52, 5.45, 3.05], [3.75, 8.13, 0.77], [3.89, 8.03, 8.13], [3.65, 5.06, 9.68], [0.93, 1.89, 2.01], [10.8, 0.87, 8.62], [3.32, 10.89, 2.69], [6.15, 1.97, 6.47], [5.85, 5.55, 1.13], [10.02, 2.79, 5.08], [0.69, 6.86, 10.01]]}}, "density": {"method": "The volume that VASP's r²SCAN+rVV10 gave after the learned potential's quench.", "known_error": "It was 4% from the measured density (root mean square) in 45 oxide glasses and dense films.", "g_per_cm3": 5.88}, "thermal_conductivity": {"method": "Calculated by the harmonic theory of Allen and Feldman, in r²SCAN+rVV10 without spin, by our plane-wave PAW DFT code. That relaxed the cell's atoms again at its volume, to 0.003 eV/Å, and found its force constants by perturbation theory, at 500 eV and Γ. They were interpolated to 4×4×4 wavevectors, with the long-ranged forces of the Born charges. A mode's diffusivity sums its couplings to the others by the heat flux, and we gave that sum's delta function a Gaussian's standard deviation of 0.99 meV, which is four spacings of the lower half of the modes. The modes have Bose–Einstein statistics, and the structure is frozen at every temperature. Anharmonicity, the long free paths of sound waves, any electrons' heat and a film's interfaces are left out.", "known_error": "It usually reads low, and it failed its check on films. For about 55 bulk oxide glasses at room temperature, it gave a median 0.8 of the measured value, and 0.65 to 1.1 for eight in ten. About a quarter of those were measured as diffusivities, which we multiplied by our own heat capacities. For 19 oxide and nitride films the median was 0.8 too, but that range was 0.5 to 1.6, and it predicted the changes between one laboratory's films no better than assuming none. In–Zn and In–Ga–Zn oxides read 0.45 to 0.75, and no oxide of Hf or Zr could be checked. Other temperatures are nearly unchecked, and the cold values can be much lower still, as Si₃N₄'s was at 100 K.", "at_300_k_w_per_m_k": 0.867, "along_x_y_and_z_at_300_k_w_per_m_k": [0.908, 0.902, 0.792], "by_temperature_w_per_m_k": {"100 K": 0.439, "150 K": 0.612, "200 K": 0.731, "250 K": 0.812, "300 K": 0.867, "400 K": 0.933, "500 K": 0.968, "600 K": 0.989}}, "dielectric_response": {"method": "Perturbation theory in r²SCAN+rVV10 by our DFT code, on a shifted 2×2×2 mesh, with the ions' part from the harmonic modes at Γ. One soft mode can dominate that part in a cell.", "known_error": "These weren't themselves checked against measurements. In 356 oxide cells both constants were a median 2% above those of a method in VASP, whose static constant erred by about 25% against measured oxides. That one was 1.6 to 1.8 times too high for five of nine films with much La or Zr, and only 0.4 to 0.6 of the four highest measured constants, those of Nb₂O₅, SrTa₂O₆, LaLuO₃ and a bismuth borate.", "electronic_dielectric_constant": 4.52, "static_dielectric_constant": 23.6, "mean_born_charges_e": {"La": 4.23, "O": -2.59, "Zr": 4.98}}, "notes_on_the_results": {"remarks": ["2 of the 6 melts showed Bragg peaks at first, and ended amorphous only when cooled again, faster."]}, "run_times": ["r²SCAN+rVV10 relaxation, perturbation theory with a field and Allen–Feldman sums in our DFT code (104 atoms): 612 s on 16 vCPUs (AMD EPYC)."]}